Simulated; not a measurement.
{"formula": "C10H13N5O4", "space_group": "P2_1", "property": "spin–orbit splittings at the band edges", "method": {"name": "r²SCAN with spin–orbit coupling", "program": "dft", "known_error": "In our tests on 11 semiconductors with no atom heavier than tellurium, r²SCAN's split-off energies were typically 5% under the measured ones (in Carrier and Wei, arXiv:cond-mat/0403409), while its gaps are usually too narrow, and its spin splittings have had only one test against measurement (Sakano et al., arXiv:1205.3005)."}, "notes": ["The bands, and so the gap, were made self-consistent with spin–orbit coupling, with no atom moved.", "Coordinates of k are in the reciprocal axes of the conventional cell.", "The remaining notes are on the crystal's structure and ground state.", "In a crystal of molecules, the gap in r²SCAN+rVV10 was typically 35 to 45% narrower than by G₀W₀ in our tests."], "structure": {"cell": {"a": 4.394, "b": 11.339, "c": 11.431, "beta": 90.91}, "sites": [["C", "2a", 0.0354, 0, 0.4183], ["C", "2a", 0.1881, 0.9588, 0.3103], ["C", "2a", 0.3285, 0.7061, 0.9679], ["C", "2a", 0.3273, 0.78, 0.7661], ["C", "2a", 0.3657, 0.8605, 0.2921], ["C", "2a", 0.3407, 0.2965, 0.8873], ["C", "2a", 0.3541, 0.4558, 0.2895], ["C", "2a", 0.3483, 0.3684, 0.0885], ["C", "2a", 0.446, 0.7598, 0.3693], ["C", "2a", 0.4527, 0.3685, 0.2003], ["H", "2a", 0.0089, 0.1723, 0.397], ["H", "2a", 0.0995, 0.9425, 0.4913], ["H", "2a", 0.0728, 0.6405, 0.8313], ["H", "2a", 0.1149, 0.3358, 0.8852], ["H", "2a", 0.2128, 0.4958, 0.5926], ["H", "2a", 0.1859, 0.1825, 0.5743], ["H", "2a", 0.1784, 0.5137, 0.2532], ["H", "2a", 0.1871, 0.4337, 0.0562], ["H", "2a", 0.2651, 0.4107, 0.3661], ["H", "2a", 0.3045, 0.6841, 0.3436], ["H", "2a", 0.3874, 0.7823, 0.4594], ["H", "2a", 0.333, 0.2101, 0.8469], ["H", "2a", 0.4529, 1.0097, 0.6809], ["O", "2a", 0.1273, 0.1169, 0.4467], ["O", "2a", 0.2191, 0.6435, 0.0433], ["O", "2a", 0.2189, 0.7712, 0.6657], ["O", "2a", 0.2403, 0.2336, 0.6411], ["N", "2a", 0.1768, 0.0216, 0.2093], ["N", "2a", 0.2351, 0.7045, 0.8532], ["N", "2a", 0.339, 0.9693, 0.1297], ["N", "2a", 0.4518, 0.871, 0.1793], ["N", "2a", 0.4431, 0.2877, 0.0072]], "relaxed_in": "r²SCAN+rVV10", "starting_structure": "a measured one from the Crystallography Open Database"}, "values": {"r²SCAN_gap_without_the_coupling_eV": 3.85, "r²SCAN_gap_with_the_coupling_eV": 3.85, "valence_top_at": "zone-boundary point k = (0.5, 0, 0)", "conduction_bottom_at": "near k = (0.12, 0, 0.25)", "valence_spin_splitting_meV": 0, "valence_spin_splitting_coefficient_α_eV_Å": "under 0.05", "conduction_spin_splitting_meV": 0}, "ground_state": {"method": "r²SCAN+rVV10", "program": "dft", "energy_above_hull_meV_per_atom": 232, "magnetic_order": "none"}, "notes_on_the_results": {"notes": ["Without the coupling, neither edge is a threefold level that lies clear of the other bands, so no split-off energy is given.", "Spins at the valence edge: the band's two branches lie within 1 meV of each other. Near the zone-boundary point k = (0.5, 0, 0) they have no splitting that is linear in k, or one with a coefficient under 0.05 eV Å.", "Spins at the conduction edge: the band's two branches lie within 1 meV of each other. The edge is a valley away from the k-points at which time reversal makes them meet, so it has no linear coefficient.", "The remaining notes are on the crystal's structure and ground state.", "Its volume ends 5% smaller than in the measured structure from which it began. The calculation leaves out thermal and zero-point expansion."]}, "run_times": {"this_property": ["r²SCAN single point, 2 runs (64 atoms): 15 s (20 k-points) and 46 s (84 k-points) on 16 vCPUs (Intel Xeon).", "r²SCAN single point with band energies, 3 runs (64 atoms, 20 k-points): from 28 s (bands at 81 k-points) to 57 s (bands at 70 k-points) on 16 vCPUs, summing to 1.9 min.", "r²SCAN+SOC single point with band energies (64 atoms, 20 k-points, with a search for the band edges over many further k-points): 2.2 min on 16 vCPUs (AMD EPYC).", "Together these used 83 vCPU-minutes."]}}